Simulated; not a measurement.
{"film": "amorphous GeS₂", "guest": "Zr", "method": "Plane-wave PAW DFT in our DFT code, at Γ, in fixed periodic cells with one added atom of the guest. Many starts were proposed by a learned potential, and r²SCAN found every structure here, with a cutoff of 330 eV, coarse grids and a held total spin. Energies are single points at those structures, with a free spin and the program's search for lower electronic states, in r²SCAN, r²SCAN+rVV10 and PBEsol at 570 eV, and in HSE06 and DD-PBE0 at 510 eV. (The cutoffs are smooth, and the program's warnings quote their upper ends, 10% higher.) Another method may prefer another site, spin or path than r²SCAN's. DD-PBE0 is PBE0 with 1/ε∞ of exact exchange, here 0.23. A full shell with a wide gap was tested for a magnetic state only in r²SCAN. There is no spin–orbit coupling, and no thermal or zero-point term. A cell's highest filled and lowest empty Kohn–Sham levels are given where they lie at the guest, shifted for its images, which can put them outside the gap.", "cells": "The film is modelled by 6 periodic cells, with no surface, which were chosen from 10 for a low energy and a wide gap. First a learned NEP potential quenched them from the melt at a median rate of about 0.5 K/ps under 0.3 GPa, and the learned PET-MAD-S 1.6 annealed those. r²SCAN, in an earlier build of our DFT code, then aged each by keeping whichever of over 100 local disturbances lowered it, and r²SCAN+rVV10 relaxed it to zero stress. This record uses 2 of them. ", "check_against_measurements": "We found no measured energy of solution or charge level to check these against. In As₂Se₃, cells with Cu, Ag or Au are stablest at −1 at mid-gap, while tracers of all three drift as about +1 in the real glass. In HSE06, +1 lies under 0.1 eV higher (4% of the gap or less). The guest's Bader charge is nearly the same at both, so the glass holds the two further electrons. Ten ions' bonds in silica, two silicate glasses and As₂Se₃ were a mean of 3.7% from those in X-ray absorption, and mostly too long, which missed our mark of 3%. The measured ions have compensating charges nearby, which these lack, and six are in a glass of another composition.", "known_errors": "Cells scatter by a median 0.14 eV, and in 10 trials another seed's first search moved the stablest energy by a mean of 0.15 eV (each about 6% of a typical one), and at worst by 0.65 eV. In cells four times as large, 9 energies at charge +1 moved by a mean of 0.02 eV (about 1%), 16 at +2 by 0.10 eV (2%), and 10 at higher charges by 0.25 eV (5%), and at worst by 0.53 eV. About a tenth of charged sites have a potential that is centred away from the guest, and can be further off. VASP's r²SCAN, at the same structures, differed from 21 energies of solution by a mean of 0.04 eV (1.5%). A search twice as hard found a site over 0.1 eV lower for 16 of 81 charges, and ended that much higher for 3. Real films have rarer and deeper sites, and other defects, than a few small cells do, and their density may differ.", "film_alone": {"atoms_in_a_cell": {"Ge": 34, "S": 68}, "density_g_per_cm3": 2.77, "r²SCAN_permittivity_at_Γ_as_a_median_of_three_cells": {"static": 6.29, "optical": 4.33}, "flaws_summed_over_these_cells": {"Ge with 2 bonds": 3, "Ge with 3 bonds": 2}}, "definitions": "An energy of solution is that of moving one atom from its own crystal (hcp Zr, relaxed in each semilocal method on a dense mesh), or from the vacuum, to the lowest site found in a cell. Any electrons go to or from the middle of that method's gap. A real contact sets another Fermi level, and each eV higher adds the charge × 1 eV, so a negative energy needn't mean that the metal dissolves. A charge is the whole cell's, and needn't be the guest's oxidation state. Its images are corrected by Kumagai and Oba's scheme. Charges from 0 to +4 were tried. A learned potential relaxed over 100 starts in a cell, in its voids and its bonds, and at each charge r²SCAN relaxed the lowest few and some others. The guest replaces no atom, so a slow reaction with the film could end lower. A charge has values only if r²SCAN leaves no loose electron, hole or spin in the film in at least half of the cells, though the film's own bonds may take up or give a pair of electrons. A level under 0 or over the gap lies in a band. Two of the film's atoms count as bonded up to 0.33 Å over their covalent radii's sum, unless both are Si, Ge, B or P and they share two or more N, O or C neighbours. A bond is listed as broken or made only if their distance also changes by over 0.5 Å, and a metal's contacts with metals, Si or Ge aren't listed.", "stablest_charge_at_mid-gap": {"r²SCAN": "0", "r²SCAN+rVV10": "0", "PBEsol": "0", "HSE06": "0", "DD-PBE0": "0"}, "its_mean_energy_of_solution_eV": {"from_its_crystal": {"r²SCAN": -4.58, "r²SCAN+rVV10": -4.65, "PBEsol": -4.1}, "from_the_free_atom": {"r²SCAN": -10.25, "r²SCAN+rVV10": -10.61, "PBEsol": -10.89, "HSE06": -10.12, "DD-PBE0": -10.14}}, "references'_moments_μB": {"the_free_atom": 4.0}, "methods_agree_on": {"the_stablest_charge": true, "the_sign_from_its_crystal": true, "the_sign_from_the_free_atom": true}, "by_charge": {"0": {"mean_from_its_crystal_eV": {"r²SCAN": -4.58, "r²SCAN+rVV10": -4.65, "PBEsol": -4.1}, "mean_from_the_free_atom_eV": {"r²SCAN": -10.25, "r²SCAN+rVV10": -10.61, "PBEsol": -10.89, "HSE06": -10.12, "DD-PBE0": -10.14}, "r²SCAN_lowest_sites": {"cell 1": {"from_its_crystal_eV": -4.81, "film's_bonds_changed": {"broken": {"Ge–S": 7, "S–S": 2}, "made": {"Ge–S": 8}}, "neighbours_Å": "S 2.35, S 2.49, S 2.60, S 2.61, S 2.64, S 3.03", "guest's_Bader_charge_e": 2.12, "cell's_moment_μB": 0, "lowest_empty_level": {"share_on_the_guest": 0.3}, "atoms_within_3.6_Å_of_the_guest_xyz": "S 2.34 0.17 -0.06; S -0.60 0.56 2.35; S -0.24 2.54 -0.51; S -0.26 -2.59 0.11; S 0.07 -0.40 -2.61; S -3.01 -0.37 0.11; Ge -0.18 2.62 1.79; Ge 2.06 2.05 -1.52; Ge -2.32 -2.38 0.92"}, "cell 2": {"from_its_crystal_eV": -4.36, "film's_bonds_changed": {"broken": {"Ge–S": 3, "S–S": 1}, "made": {"Ge–S": 2}}, "neighbours_Å": "S 2.38, S 2.41, S 2.48, S 2.59, S 2.84", "guest's_Bader_charge_e": 2.1, "cell's_moment_μB": 0, "lowest_empty_level": {"share_on_the_guest": 0.37}, "atoms_within_3.6_Å_of_the_guest_xyz": "S 0.69 2.15 0.74; S 1.42 -0.27 -1.93; S -2.00 0.30 -1.44; S 1.89 -1.08 1.40; S -1.37 -2.46 0.36; Ge -0.54 -0.40 -2.95; Ge 2.23 1.21 2.14"}}}, "+1": {"mean_from_its_crystal_eV": {"r²SCAN": -3.65, "r²SCAN+rVV10": -3.72, "PBEsol": -3.2}, "mean_from_the_free_atom_eV": {"r²SCAN": -9.32, "r²SCAN+rVV10": -9.68, "PBEsol": -9.99, "HSE06": -9.18, "DD-PBE0": -9.19}, "r²SCAN_lowest_sites": {"cell 1": {"from_its_crystal_eV": -3.57, "charge_correction_in_that_eV": 0.27, "film's_bonds_changed": {"broken": {"Ge–S": 7, "S–S": 2}, "made": {"Ge–S": 8}}, "neighbours_Å": "S 2.47, S 2.48, S 2.56, S 2.59, S 2.66, S 2.85", "guest's_Bader_charge_e": 2.17, "cell's_moment_μB": 1.0, "guest's_Hirshfeld_moment_μB": 0.04, "lowest_empty_level": {"share_on_the_guest": 0.08}, "atoms_within_3.6_Å_of_the_guest_xyz": "S 2.47 0.15 0.07; S -0.55 0.65 2.33; S -0.09 -2.56 0.11; S 0.22 -0.30 -2.56; S -0.01 2.62 -0.46; S -2.82 -0.35 0.09; Ge 2.23 2.06 -1.03; Ge -0.03 2.71 1.87; Ge -2.16 -2.37 0.96"}, "cell 2": {"from_its_crystal_eV": -3.73, "charge_correction_in_that_eV": 0.15, "film's_bonds_changed": {"broken": {"Ge–S": 3, "S–S": 1}, "made": {"Ge–S": 2}}, "neighbours_Å": "S 2.38, S 2.41, S 2.48, S 2.58, S 2.85", "guest's_Bader_charge_e": 2.1, "cell's_moment_μB": 1.0, "atoms_within_3.6_Å_of_the_guest_xyz": "S 0.66 2.15 0.77; S 1.43 -0.28 -1.92; S -2.01 0.29 -1.43; S 1.83 -1.09 1.46; S -1.43 -2.44 0.40; Ge -0.54 -0.42 -2.93; Ge 2.19 1.21 2.18"}}}, "+2": {"mean_from_its_crystal_eV": {"r²SCAN": -2.89, "r²SCAN+rVV10": -2.98, "PBEsol": -2.74}, "mean_from_the_free_atom_eV": {"r²SCAN": -8.56, "r²SCAN+rVV10": -8.94, "PBEsol": -9.53, "HSE06": -8.51, "DD-PBE0": -8.52}, "r²SCAN_lowest_sites": {"cell 1": {"from_its_crystal_eV": -2.76, "charge_correction_in_that_eV": 0.69, "film's_bonds_changed": {"broken": {"Ge–S": 2, "S–S": 2}, "made": {"Ge–S": 4}}, "neighbours_Å": "S 2.33, S 2.60, S 2.62, S 2.72, S 2.91, S 2.99, S 3.22", "guest's_Bader_charge_e": 2.11, "cell's_moment_μB": 0, "atoms_within_3.6_Å_of_the_guest_xyz": "S 1.90 -1.32 -0.27; S 0.13 1.19 2.31; S -1.23 -1.70 -1.56; S -0.74 -1.79 1.92; S 1.55 2.34 -0.78; S -2.89 0.57 0.52; S -1.32 1.42 -2.57; Ge -1.78 2.09 1.83; Ge -1.44 -3.13 0.20; Ge 0.88 -2.95 -1.72"}, "cell 2": {"from_its_crystal_eV": -3.02, "charge_correction_in_that_eV": 0.5, "film's_bonds_changed": {"broken": {"Ge–S": 3, "S–S": 1}, "made": {"Ge–S": 3}}, "neighbours_Å": "S 2.38, S 2.41, S 2.48, S 2.59, S 2.87", "guest's_Bader_charge_e": 2.11, "cell's_moment_μB": 0, "atoms_within_3.6_Å_of_the_guest_xyz": "S 0.69 2.14 0.78; S 1.40 -0.24 -1.95; S -2.04 0.28 -1.39; S 1.84 -1.12 1.44; S -1.46 -2.44 0.39; Ge -0.59 -0.40 -2.93; Ge 2.21 1.17 2.19"}}}, "+3": {"mean_from_its_crystal_eV": {"r²SCAN": -0.89, "r²SCAN+rVV10": -0.98, "PBEsol": -0.9}, "mean_from_the_free_atom_eV": {"r²SCAN": -6.56, "r²SCAN+rVV10": -6.94, "PBEsol": -7.68, "HSE06": -6.42, "DD-PBE0": -6.43}, "r²SCAN_lowest_sites": {"cell 1": {"from_its_crystal_eV": -0.7, "charge_correction_in_that_eV": 1.62, "film's_bonds_changed": {"broken": {"Ge–S": 2, "S–S": 2}, "made": {"Ge–S": 4}}, "neighbours_Å": "S 2.42, S 2.54, S 2.73, S 2.79, S 2.85, S 2.87, S 3.07", "guest's_Bader_charge_e": 2.15, "cell's_moment_μB": 1.0, "guest's_Hirshfeld_moment_μB": 0.06, "atoms_within_3.6_Å_of_the_guest_xyz": "S 1.96 -1.39 -0.24; S 0.18 1.08 2.29; S -1.10 -1.95 -1.55; S -0.73 -1.87 1.94; S 1.59 2.24 -0.76; S -2.79 0.45 0.48; S -1.27 1.27 -2.49; Ge -1.75 2.00 1.83; Ge 0.98 -3.11 -1.33; Ge -1.45 -3.25 0.29"}, "cell 2": {"from_its_crystal_eV": -1.08, "charge_correction_in_that_eV": 1.42, "film's_bonds_changed": {"broken": {"Ge–S": 2, "S–S": 1}, "made": {"Ge–S": 2}}, "neighbours_Å": "S 2.40, S 2.43, S 2.44, S 2.48, S 2.98", "guest's_Bader_charge_e": 2.12, "cell's_moment_μB": 1.0, "atoms_within_3.6_Å_of_the_guest_xyz": "S -1.56 0.93 1.58; S -0.88 1.25 -1.89; S -0.62 -2.35 -0.25; S 1.90 1.13 1.13; S 2.08 -0.40 -2.09; Ge 0.09 2.32 2.35; Ge 1.01 1.39 -3.00"}}}, "+4": {"mean_from_its_crystal_eV": {"r²SCAN": 0.28, "r²SCAN+rVV10": 0.19, "PBEsol": 0.17}, "mean_from_the_free_atom_eV": {"r²SCAN": -5.39, "r²SCAN+rVV10": -5.77, "PBEsol": -6.62, "HSE06": -5.35, "DD-PBE0": -5.35}, "r²SCAN_lowest_sites": {"cell 1": {"from_its_crystal_eV": 1.19, "charge_correction_in_that_eV": 3.33, "film's_bonds_changed": {"broken": {"Ge–S": 7, "S–S": 2}, "made": {"Ge–S": 10}}, "neighbours_Å": "S 2.53, S 2.58, S 2.63, S 2.77, S 2.79, S 2.79, S 2.82", "guest's_Bader_charge_e": 2.18, "cell's_moment_μB": 0, "lowest_empty_level": {"share_on_the_guest": 0.35}, "atoms_within_3.6_Å_of_the_guest_xyz": "S 0.06 0.31 2.51; S 2.57 0.06 -0.19; S 0.25 2.62 0.00; S 0.79 -1.53 -2.17; S 0.12 -2.68 0.75; S -1.82 0.71 -2.00; S -2.62 -0.63 0.84; Ge 2.52 2.11 0.35; Ge 0.13 2.46 2.31; Ge -0.54 -3.20 -1.40"}, "cell 2": {"from_its_crystal_eV": -0.63, "charge_correction_in_that_eV": 1.59, "film's_bonds_changed": {"broken": {"Ge–S": 2, "S–S": 1}, "made": {"Ge–S": 3, "S–S": 1}}, "neighbours_Å": "S 2.38, S 2.42, S 2.50, S 2.60, S 2.89", "guest's_Bader_charge_e": 2.13, "cell's_moment_μB": 0, "atoms_within_3.6_Å_of_the_guest_xyz": "S 0.72 2.10 0.86; S 1.38 -0.19 -1.98; S -2.05 0.27 -1.40; S 1.87 -1.18 1.37; S -1.44 -2.49 0.29; Ge -0.61 -0.40 -2.94; Ge 2.27 1.08 2.21"}}}}, "doubts": ["Some of these results are doubtful; see the notes after them."], "notes_on_the_results": {"doubts": ["No lower charge than the stablest was tried.", "At charge 0 in cell 1, the guest binds to or undoes a flaw of the cell's own (Ge with 2 bonds), which may hold some of the charge, and may be rarer in a real film.", "At charge 0 in cell 2, the guest binds to or undoes a flaw of the cell's own (Ge with 3 bonds), which may hold some of the charge, and may be rarer in a real film.", "At charge +1 in cell 1, the guest binds to or undoes a flaw of the cell's own (Ge with 2 bonds), which may hold some of the charge, and may be rarer in a real film.", "At charge +1 in cell 2, in r²SCAN, r²SCAN+rVV10 and PBEsol, a hole lies in the film, or in a new bond between its anions.", "At charge +1 in cell 2, in HSE06 and DD-PBE0, much of the spin lies in the film, away from the guest.", "At charge +1 in cell 2, the guest binds to or undoes a flaw of the cell's own (Ge with 3 bonds), which may hold some of the charge, and may be rarer in a real film.", "At charge +2 in cell 1, the guest binds to or undoes a flaw of the cell's own (Ge with 2 bonds), which may hold some of the charge, and may be rarer in a real film.", "At charge +2 in cell 2, the guest binds to or undoes a flaw of the cell's own (Ge with 3 bonds), which may hold some of the charge, and may be rarer in a real film.", "At charge +3 in cell 1, the guest binds to or undoes a flaw of the cell's own (Ge with 2 bonds), which may hold some of the charge, and may be rarer in a real film.", "At charge +3 in cell 2, in r²SCAN, r²SCAN+rVV10, PBEsol, HSE06 and DD-PBE0, a hole lies in the film, or in a new bond between its anions.", "At charge +3 in cell 2, the guest binds to or undoes a flaw of the cell's own (Ge with 3 bonds), which may hold some of the charge, and may be rarer in a real film.", "At charge +4 in cell 1, the guest binds to or undoes a flaw of the cell's own (Ge with 2 bonds), which may hold some of the charge, and may be rarer in a real film.", "At charge +4 in cell 2, the guest binds to or undoes a flaw of the cell's own (Ge with 3 bonds), which may hold some of the charge, and may be rarer in a real film."]}, "run_times": ["the guest's starting places, by geometry alone, 2 runs: 9 to 16 s each on 4 vCPUs (AMD EPYC 9755).", "relaxations with a learned potential, and not DFT, 20 runs (103 atoms): 2 to 19 s each on one shared H100.", "relaxations at each charge, in r²SCAN at the searches' cutoff, in our DFT code, 2 runs (103 atoms): 173 to 243 s each on one H100.", "single points in r²SCAN, then r²SCAN+rVV10, then PBEsol, with the search for lower states, in our DFT code, 12 runs (102 to 103 atoms): 80 to 769 s each on 8 vCPUs (AMD EPYC, AMD EPYC 9755).", "single points in HSE06, then DD-PBE0, with the search for lower states, in our DFT code, 2 runs (102 atoms): 15 to 22 s each on one H200.", "relaxations at each charge, in r²SCAN at the searches' cutoff, in our DFT code, 2 runs (103 atoms): 2,764 to 4,196 s each on 4 vCPUs (AMD EPYC 9755).", "single points in HSE06, then DD-PBE0, with the search for lower states, in our DFT code, 10 runs (103 atoms): 31 to 64 s each on one H100.", "relaxations of the film with the guest taken out, in r²SCAN at the searches' cutoff, in our DFT code, 2 runs (102 atoms): 1,046 to 1,491 s each on 4 vCPUs (AMD EPYC 9755).", "single points in r²SCAN, with the search for lower states, in our DFT code, 2 runs (102 atoms): 421 to 546 s each on 8 vCPUs (AMD EPYC 9755).", "the free atom in r²SCAN, in our DFT code (1 atoms): 1,480 s on 8 vCPUs (AMD EPYC 9755).", "the free atom in r²SCAN+rVV10, in our DFT code (1 atoms): 1,393 s on 8 vCPUs (AMD EPYC 9755).", "the free atom in PBEsol, in our DFT code (1 atoms): 1,204 s on 8 vCPUs (AMD EPYC 9755).", "the free atom in HSE06, in our DFT code (1 atoms): 2,988 s on 8 vCPUs (AMD EPYC 9755).", "the free atom in DD-PBE0, in our DFT code (1 atoms): 1,494 s on 8 vCPUs (AMD EPYC 9755).", "the guest's own crystal, relaxed in r²SCAN, in our DFT code (2 atoms): 22 s on 8 vCPUs (AMD EPYC 9755).", "the guest's own crystal, relaxed in r²SCAN+rVV10, in our DFT code (2 atoms): 23 s on 8 vCPUs (AMD EPYC 9755).", "the guest's own crystal, relaxed in PBEsol, in our DFT code (2 atoms): 19 s on 8 vCPUs (AMD EPYC 9755)."]}